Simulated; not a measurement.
{"formula": "CrPaTaO6", "space_group": "C2/c", "property": "effective masses", "method": {"name": "r²SCAN+U without spin–orbit coupling or phonons, as the bare bands' conductivity masses, averaged over each edge's carriers at 300 K", "program": "The DFT code and BoltzTraP2 26.3.1"}, "notes": ["A carrier's mass is the harmonic mean over directions.", "The distance to the next band is the least at one k-point, among the states within 0.1 eV of the edge.", "A density-of-states mass is that of one band with both spins which would hold as many carriers.", "The moments are held in their order, which a real crystal may have lost at 300 K. Another order, even of nearly the same energy, can halve or double a heavy mass.", "These masses can depend strongly on the U, and with the same U two codes differed by a quarter in one of our tests. Real carriers in such a crystal may hop as small polarons, which are left out.", "In reality an actinide's 5f bands are much changed by spin–orbit coupling and by correlation, which are left out, so the figures for any edge that is made of them are only a rough guide.", "Coordinates of k are in the reciprocal axes of the conventional cell.", "The remaining notes are on the crystal's structure and ground state.", "Few compounds of Pa have been made, so a missing competing phase is likelier than usual.", "In our tests on oxides, the gap in r²SCAN with a U missed measured ones by 0.5 eV on average, and was about as often too wide as too narrow.", "r²SCAN+U can choose the wrong magnetic order, or give one to a crystal that really has none.", "With a U, an order of the d orbitals can distort a crystal far more than it really does."], "caution": "Some of these results are doubtful; see the notes after them.", "values": {"electron_mass_mₑ": 9.1, "electron_masses_by_direction_mₑ": {"at 8° from [101]": 5.4, "along b": 9.3, "at 17° from [10−1]": 28}, "electron_density_of_states_mass_mₑ": 11, "effective_density_of_conduction_states_at_300_K_per_cm3": 8.9e+20, "conduction_bottom_at": "near k = (0.23, 0.06, −0.29)", "distance_to_the_next_conduction_band_of_its_spin_eV": 0.0, "distance_to_the_conduction_bottom_of_the_other_spin_eV": 0.12, "hole_mass_mₑ": 6.1, "hole_masses_by_direction_mₑ": {"at 10° from a": 2.4, "at 10° from the normal to the ab plane": 20, "along b": 38}, "hole_density_of_states_mass_mₑ": 6.2, "effective_density_of_valence_states_at_300_K_per_cm3": 3.9e+20, "valence_top_at": "zone-boundary point k = (0.5, 0.5, 0)", "distance_to_the_next_valence_band_of_its_spin_eV": 0.01, "distance_to_the_valence_top_of_the_other_spin_eV": 1.63}, "structure": {"cell": {"a": 5.93, "b": 9.08, "c": 9.199, "beta": 99.73}, "sites": [["Cr", "4a", 0, 0, 0], ["Pa", "4e", 0, 0.3265, 0.25], ["Ta", "4e", 0, 0.6728, 0.25], ["O", "8f", 0.0989, 0.4899, 0.6368], ["O", "8f", 0.1348, 0.1732, 0.6336], ["O", "8f", 0.1801, 0.1642, 0.1326]], "relaxed_in": "r²SCAN+U (U = 1 eV on Cr)", "starting_structure": "a calculated one from the Alexandria database"}, "ground_state": {"method": "r²SCAN+U", "program": "dft", "energy_above_hull_meV_per_atom": 174, "magnetic_order": "ferromagnetic", "kind_of_order_is_decided_in_this_method": false}, "notes_on_the_results": {"notes": ["The gap of these bands, 1.87 eV, is well under HSE06's, 3.20, but HSE06 can overstate the gaps of such compounds, so either may be the nearer.", "The remaining notes are on the crystal's structure and ground state.", "The crystal's relaxation began in space group P-31c with 18 atoms in the primitive cell, and didn't keep that symmetry.", "The lowest calculated mixture of competing phases rests on the fitted energy of Cr, with which that metal's compounds are usually off by 0.1 eV for each of its atoms, and seldom by over 0.3. Alloys and other metal-rich compounds of Cr are left out in r²SCAN+U, and one of them might lower the mixture.", "The magnetic order is undecided, since the lowest states are too close to rank with confidence.", "The gap depends on the order: in r²SCAN+U and on the same k-points, another state, with opposed spins and no net moment, has a gap that is 0.07 eV wider."], "on_the_method": {"known_error": "We have no test on magnets or on bands as narrow as its electrons' and holes', whose masses depend strongly on the functional and the U, and whose real carriers often hop as small polarons."}}, "run_times": {"this_property": ["r²SCAN+U single point with band energies, 6 runs (18 atoms, 192 k-points, spin-polarised): from 20 s (bands at 74 k-points) to 1.7 min (bands at 299 k-points) on 16 vCPUs, summing to 5.5 min.", "BoltzTraP2, band interpolation and Boltzmann transport (18 atoms, 14 bands, 489 irreducible k-points): 7 s on 4 vCPUs (AMD EPYC).", "Together these used 88 vCPU-minutes."]}}